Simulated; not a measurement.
{"material": "NiBi₂ on In₂AsP(001)", "family": "metallic compounds on III–V and II–VI semiconductors", "design": {"semiconductor": "In2AsP", "face": "(001)", "contact": "NiBi2"}, "name": "NiBi₂ on In₂AsP(001)", "semiconductor": "In2AsP", "semiconductor_face": "(001)", "contact": "NiBi2", "contact_structure": "relaxed from COD 4003075", "contact_space_group": "C2/m", "spin": "none, so any magnetic order is left out", "terminating_element": null, "segregated_element": null, "method": "Periodic cells of alternating semiconductor and contact, each with two interfaces and its own orientation of the contact, which takes the strain. The learned potential PET-MAD chose each cell's endings and arrangement. Our DFT code then relaxed all but the semiconductor's middle in r²SCAN (PAW, 480 eV). A barrier joins r²SCAN's Fermi level to the bulk's HSE06 band edges through the electrostatic potential in that middle, with spin–orbit coupling in the valence edge. It and the interface energy are means of the cell's two interfaces. The interface energy is against the bulk semiconductor and the strained contact, whose strain energy is the learned potential's, at the chemical potentials given, which are in the middle of any range that is left free, and against the pure element for any added atoms. That with no reservoir has each cell at the potentials that favour it least, of those that the two crystals allow with the difference between the two mixed elements held as given. A relaxation has settled once its forces are under 0.12 eV/Å and the next step promises under 0.03 eV, or once they are under 0.35 eV/Å and two steps have gained under 0.03 eV.", "check_against_measurements": {"summary": "This method failed its comparison with measurements on such contacts. Against 47 published barriers of cleanly laid contacts on III–V crystals, nearly all pure metals and two on an antimony-covered face, it was 0.30 eV off (root mean square), and 0.19 eV too low on average. The difference between two contacts on one crystal was 0.22 eV off, which is worse than the 0.17 eV of predicting none, though the difference between two semiconductors under one metal did beat that. These compounds, the ordered alloys and interface energies are unchecked. So these values are this method's, and aren't known to be a real contact's.", "properties": {}}, "notes": ["arsenic's chemical potential is against its layers as r²SCAN relaxed them, which lie much further apart than in grey arsenic", "every interface is clean and at 0 K; the search lets the outer 3 to 4 Å of each crystal mix, which for a reactive metal can take up most or all of the contact, as that may be only 11 Å thick", "the search is short and can miss the lowest arrangement, and the barriers have no image lowering or band bending", "the k-mesh is shifted to leave out the zone's centre, so states at a band's very edge aren't sampled; a negative barrier means that the Fermi level lies in the band, and its size is rough", "VASP supplied the band edges' small steps from the k-mesh to the true extrema, and the spin–orbit shift", "the two mixed elements' chemical potentials differ as the energies of formation of InAs and InP do, or as nearly as the contact allows", "In₂AsP is an ordered crystal, which stands for the alloy with equal parts"], "caution": "Some of these results are doubtful; see the notes after them.", "electron_barrier_eV": 0.05, "hole_barrier_eV": 0.71, "hse06_band_gap_eV": 0.75, "interface_energy_J_per_m2": 0.53, "interface_energy_with_no_reservoir_J_per_m2": 0.62, "values_are": "means over the cells", "cells_without_a_result": 0, "barrier_standard_error_eV": 0.1, "barrier_standard_error_is": "from the 0.14 eV by which such a contact's cells usually scatter", "chemical_potentials_against_the_elements_eV": {"In": -0.37, "As": -0.39, "P": -0.37, "Ni": 0.02, "Bi": 0.02}, "cells": [{"contact_face": "(100)", "contact_strains_percent": [2.5, -6.4], "area_angstrom2": 108.3, "formula": "As30Bi35In60Ni20P30", "electron_barrier_eV": 0.09, "hole_barrier_eV": 0.66, "interface_energy_J_per_m2": 0.53, "rough_electron_barriers_at_the_semiconductors_upper_and_lower_faces_from_the_field_in_its_middle_eV": [0.25, -0.08], "k_mesh": [4, 2, 1], "largest_force_eV_per_angstrom": 0.043, "relaxation_settled": true, "thickest_mixed_layer_angstrom": 0.4, "contact_atoms": 55, "contact_atoms_over_3.6_angstrom_from_the_semiconductors": 33, "structure_from_the_learned_potential": {"lattice_angstrom": [[8.495, 4.248, 0.0], [-8.495, 8.496, 0.0], [-5.798, -0.556, 42.943]], "species": ["Bi", "Bi", "Bi", "Bi", "Bi", "Bi", "Bi", "Bi", "Bi", "Bi", "Ni", "Ni", "Ni", "Ni", "Ni", "Ni", "Ni", "P", "Ni", "Ni", "Ni", "P", "P", "P", "P", "P", "In", "In", "In", "In", "In", "In", "As", "As", "As", "As", "As", "As", "In", "In", "In", "In", "In", "In", "P", "P", "P", "P", "P", "P", "In", "In", "In", "In", "In", "In", "As", "As", "As", "As", "As", "As", "In", "In", "In", "In", "In", "In", "P", "P", "P", "P", "P", "P", "In", "In", "In", "In", "In", "In", "As", "As", "As", "As", "As", "As", "In", "In", "In", "In", "In", "In", "P", "P", "P", "P", "P", "P", "In", "In", "In", "In", "In", "In", "As", "As", "As", "As", "As", "As", "In", "In", "In", "In", "In", "In", "P", "P", "P", "P", "P", "P", "In", "In", "In", "In", "In", "In", "As", "As", "As", "As", "As", "As", "In", "In", "In", "In", "In", "In", "Bi", "Bi", "Bi", "Bi", "Bi", "Bi", "Bi", "Bi", "Bi", "Bi", "Bi", "Bi", "Bi", "Bi", "Bi", "Ni", "Ni", "Ni", "Ni", "Ni", "Ni", "Ni", "Ni", "Ni", "Ni", "Bi", "Bi", "Bi", "Bi", "Bi", "Bi", "Bi", "Bi", "Bi", "Bi"], "cartesian_positions_angstrom": [[0.24, 8.026, -17.276], [3.877, 2.286, -17.162], [-1.341, 5.322, -16.667], [-6.116, 8.025, -16.619], [5.044, 5.696, -16.431], [-0.193, 1.74, -16.377], [3.066, 8.61, -15.871], [1.841, 4.68, -15.658], [-1.648, 11.539, -15.588], [-2.07, 7.948, -15.003], [2.288, 2.009, -14.944], [4.337, 3.712, -14.807], [-7.777, 8.484, -14.557], [0.667, 8.656, -14.566], [-6.261, 6.4, -14.539], [-0.607, 3.662, -14.476], [-4.804, 8.425, -14.333], [-2.705, 3.258, -14.293], [-2.474, 5.396, -14.239], [-0.118, 6.252, -14.024], [3.955, 6.461, -14.015], [1.863, 6.925, -13.893], [0.22, 10.693, -13.712], [3.975, 1.969, -13.613], [0.553, 2.022, -13.61], [-4.319, 6.386, -13.595], [4.205, 4.483, -12.285], [-0.023, 8.31, -12.095], [-0.044, 4.543, -12.094], [4.281, 8.368, -12.07], [0.02, 12.723, -11.956], [-4.285, 8.441, -11.812], [6.283, 4.258, -10.602], [2.135, 4.281, -10.596], [2.115, 8.493, -10.529], [-2.073, 8.492, -10.469], [-2.111, 4.223, -10.473], [-6.414, 8.496, -10.35], [2.128, 6.358, -8.968], [-6.372, 6.318, -8.915], [-2.122, 10.671, -8.958], [-2.121, 2.089, -8.951], [-2.126, 6.338, -8.923], [2.117, 2.215, -8.948], [4.247, 6.372, -7.501], [-4.247, 6.372, -7.501], [0.0, 10.62, -7.501], [0.0, 2.124, -7.501], [0.0, 6.372, -7.501], [4.247, 2.124, -7.501], [-4.247, 4.248, -6.048], [-4.247, 8.496, -6.048], [0.0, 0.0, -6.048], [0.0, 4.248, -6.048], [0.0, 8.496, -6.048], [4.247, 4.248, -6.048], [2.124, 8.496, -4.501], [-6.371, 8.496, -4.501], [6.371, 4.248, -4.501], [-2.124, 4.248, -4.501], [-2.124, 8.496, -4.501], [2.124, 4.248, -4.501], [2.124, 6.372, -2.952], [-6.371, 6.372, -2.952], [-2.124, 10.62, -2.952], [-2.124, 2.124, -2.952], [-2.124, 6.372, -2.952], [2.124, 2.124, -2.952], [4.247, 6.372, -1.5], [-4.247, 6.372, -1.5], [0.0, 10.62, -1.5], [0.0, 2.124, -1.5], [0.0, 6.372, -1.5], [4.247, 2.124, -1.5], [-4.247, 4.248, -0.047], [-4.247, 8.496, -0.047], [0.0, 0.0, -0.047], [0.0, 4.248, -0.047], [0.0, 8.496, -0.047], [4.247, 4.248, -0.047], [2.124, 8.496, 1.5], [-6.371, 8.496, 1.5], [6.371, 4.248, 1.5], [-2.124, 4.248, 1.5], [-2.124, 8.496, 1.5], [2.124, 4.248, 1.5], [2.124, 6.372, 3.048], [-6.371, 6.372, 3.048], [-2.124, 10.62, 3.048], [-2.124, 2.124, 3.048], [-2.124, 6.372, 3.048], [2.124, 2.124, 3.048], [4.247, 6.372, 4.501], [-4.247, 6.372, 4.501], [0.0, 10.62, 4.501], [0.0, 2.124, 4.501], [0.0, 6.372, 4.501], [4.247, 2.124, 4.501], [-4.247, 4.248, 5.954], [-4.247, 8.496, 5.954], [0.0, 0.0, 5.954], [0.0, 4.248, 5.954], [0.0, 8.496, 5.954], [4.247, 4.248, 5.954], [2.124, 8.496, 7.501], [-6.371, 8.496, 7.501], [6.371, 4.248, 7.501], [-2.124, 4.248, 7.501], [-2.124, 8.496, 7.501], [2.124, 4.248, 7.501], [2.102, 6.378, 9.041], [-6.395, 6.374, 9.056], [-2.129, 10.622, 9.051], [-2.115, 2.128, 9.048], [-2.127, 6.366, 9.046], [2.148, 2.117, 9.059], [4.234, 6.386, 10.465], [-4.255, 6.354, 10.48], [0.015, 2.101, 10.496], [-0.012, 6.387, 10.507], [-4.224, 10.585, 10.524], [-0.022, 10.631, 10.525], [4.283, 4.27, 11.903], [0.059, 4.234, 11.924], [4.199, 8.491, 11.943], [-0.084, 8.51, 11.982], [-4.192, 8.431, 11.982], [0.011, 0.007, 12.006], [-2.108, 4.245, 13.396], [2.198, 4.213, 13.491], [-6.315, 8.492, 13.508], [2.041, 8.525, 13.511], [6.345, 4.237, 13.546], [-2.134, 8.517, 13.671], [2.05, 6.367, 15.0], [-2.078, 2.184, 15.011], [-2.086, 6.267, 15.067], [2.668, 2.094, 15.065], [1.893, 10.65, 15.084], [-2.878, 10.674, 15.124], [-0.41, 11.496, 16.756], [0.276, 1.95, 16.854], [0.068, 5.321, 16.872], [4.225, 7.06, 16.908], [-4.347, 5.875, 16.908], [-0.594, 7.316, 19.35], [1.186, 10.6, 19.38], [4.626, 4.697, 19.401], [-5.617, 9.795, 19.37], [-2.153, 3.85, 19.468], [-2.208, 10.213, 20.167], [-0.476, 0.83, 20.192], [2.902, 7.626, 20.216], [1.287, 4.278, 20.174], [-3.851, 6.833, 20.17], [0.523, 8.79, 21.302], [-6.24, 8.009, 21.265], [5.652, 6.291, 21.297], [3.942, 2.856, 21.289], [-1.091, 5.532, 21.273], [-1.937, 7.986, 21.651], [-0.196, 11.291, 21.561], [3.231, 5.381, 21.591], [1.489, 1.994, 21.538], [-3.616, 4.571, 21.547], [0.872, 6.58, 22.714], [2.526, 9.991, 22.628], [5.909, 4.004, 22.642], [-4.248, 9.109, 22.701], [-0.846, 3.232, 22.612], [-0.829, 9.552, 23.512], [-7.676, 8.704, 23.443], [4.297, 7.021, 23.5], [2.549, 3.556, 23.441], [-2.528, 6.106, 23.468]]}, "structure_relaxed_in_r2scan": {"lattice_angstrom": [[8.495, 4.248, 0.0], [-8.495, 8.496, 0.0], [-5.848, -0.742, 42.845]], "species": ["Bi", "Bi", "Bi", "Bi", "Bi", "Bi", "Bi", "Bi", "Bi", "Bi", "Ni", "Ni", "Ni", "Ni", "Ni", "Ni", "Ni", "P", "Ni", "Ni", "Ni", "P", "P", "P", "P", "P", "In", "In", "In", "In", "In", "In", "As", "As", "As", "As", "As", "As", "In", "In", "In", "In", "In", "In", "P", "P", "P", "P", "P", "P", "In", "In", "In", "In", "In", "In", "As", "As", "As", "As", "As", "As", "In", "In", "In", "In", "In", "In", "P", "P", "P", "P", "P", "P", "In", "In", "In", "In", "In", "In", "As", "As", "As", "As", "As", "As", "In", "In", "In", "In", "In", "In", "P", "P", "P", "P", "P", "P", "In", "In", "In", "In", "In", "In", "As", "As", "As", "As", "As", "As", "In", "In", "In", "In", "In", "In", "P", "P", "P", "P", "P", "P", "In", "In", "In", "In", "In", "In", "As", "As", "As", "As", "As", "As", "In", "In", "In", "In", "In", "In", "Bi", "Bi", "Bi", "Bi", "Bi", "Bi", "Bi", "Bi", "Bi", "Bi", "Bi", "Bi", "Bi", "Bi", "Bi", "Ni", "Ni", "Ni", "Ni", "Ni", "Ni", "Ni", "Ni", "Ni", "Ni", "Bi", "Bi", "Bi", "Bi", "Bi", "Bi", "Bi", "Bi", "Bi", "Bi"], "cartesian_positions_angstrom": [[0.376, 8.116, -17.313], [3.81, 2.221, -17.24], [-1.244, 5.354, -16.748], [-6.202, 7.997, -16.523], [5.042, 5.708, -16.46], [-0.168, 1.776, -16.339], [3.311, 8.73, -15.743], [1.896, 4.644, -15.695], [-1.656, 11.533, -15.623], [-2.025, 7.937, -15.116], [2.301, 2.017, -14.932], [4.351, 3.695, -14.876], [-7.865, 8.505, -14.509], [0.733, 8.636, -14.584], [-6.284, 6.43, -14.388], [-0.582, 3.672, -14.447], [-4.794, 8.432, -14.272], [-2.671, 3.239, -14.349], [-2.542, 5.378, -14.453], [-0.15, 6.269, -13.995], [3.966, 6.478, -13.971], [1.867, 6.885, -13.946], [0.122, 10.649, -13.73], [4.047, 1.987, -13.636], [0.562, 2.034, -13.575], [-4.275, 6.395, -13.59], [4.202, 4.457, -12.328], [-0.026, 8.188, -12.135], [-0.036, 4.585, -12.081], [4.237, 8.336, -12.078], [0.006, 12.663, -11.973], [-4.267, 8.513, -11.794], [6.275, 4.265, -10.61], [2.146, 4.26, -10.6], [2.08, 8.486, -10.527], [-2.051, 8.488, -10.475], [-2.133, 4.225, -10.497], [-6.422, 8.492, -10.37], [2.132, 6.345, -8.978], [-6.372, 6.316, -8.921], [-2.122, 10.676, -8.968], [-2.118, 2.101, -8.959], [-2.13, 6.327, -8.933], [2.118, 2.202, -8.952], [4.247, 6.372, -7.501], [-4.247, 6.372, -7.501], [0.0, 10.62, -7.501], [0.0, 2.124, -7.501], [0.0, 6.372, -7.501], [4.247, 2.124, -7.501], [-4.247, 4.248, -6.048], [-4.247, 8.496, -6.048], [0.0, 0.0, -6.048], [0.0, 4.248, -6.048], [0.0, 8.496, -6.048], [4.247, 4.248, -6.048], [2.124, 8.496, -4.501], [-6.371, 8.496, -4.501], [6.371, 4.248, -4.501], [-2.124, 4.248, -4.501], [-2.124, 8.496, -4.501], [2.124, 4.248, -4.501], [2.124, 6.372, -2.952], [-6.371, 6.372, -2.952], [-2.124, 10.62, -2.952], [-2.124, 2.124, -2.952], [-2.124, 6.372, -2.952], [2.124, 2.124, -2.952], [4.247, 6.372, -1.5], [-4.247, 6.372, -1.5], [0.0, 10.62, -1.5], [0.0, 2.124, -1.5], [0.0, 6.372, -1.5], [4.247, 2.124, -1.5], [-4.247, 4.248, -0.047], [-4.247, 8.496, -0.047], [0.0, 0.0, -0.047], [0.0, 4.248, -0.047], [0.0, 8.496, -0.047], [4.247, 4.248, -0.047], [2.124, 8.496, 1.5], [-6.371, 8.496, 1.5], [6.371, 4.248, 1.5], [-2.124, 4.248, 1.5], [-2.124, 8.496, 1.5], [2.124, 4.248, 1.5], [2.124, 6.372, 3.048], [-6.371, 6.372, 3.048], [-2.124, 10.62, 3.048], [-2.124, 2.124, 3.048], [-2.124, 6.372, 3.048], [2.124, 2.124, 3.048], [4.247, 6.372, 4.501], [-4.247, 6.372, 4.501], [0.0, 10.62, 4.501], [0.0, 2.124, 4.501], [0.0, 6.372, 4.501], [4.247, 2.124, 4.501], [-4.247, 4.248, 5.954], [-4.247, 8.496, 5.954], [0.0, 0.0, 5.954], [0.0, 4.248, 5.954], [0.0, 8.496, 5.954], [4.247, 4.248, 5.954], [2.124, 8.496, 7.501], [-6.371, 8.496, 7.501], [6.371, 4.248, 7.501], [-2.124, 4.248, 7.501], [-2.124, 8.496, 7.501], [2.124, 4.248, 7.501], [2.112, 6.378, 9.046], [-6.383, 6.375, 9.062], [-2.125, 10.622, 9.055], [-2.107, 2.129, 9.051], [-2.113, 6.365, 9.047], [2.16, 2.116, 9.067], [4.246, 6.4, 10.474], [-4.236, 6.359, 10.487], [0.02, 2.104, 10.5], [-0.001, 6.387, 10.512], [-4.215, 10.597, 10.538], [-0.014, 10.639, 10.521], [4.298, 4.293, 11.918], [0.07, 4.234, 11.929], [4.225, 8.502, 11.964], [-0.07, 8.517, 11.974], [-4.169, 8.433, 11.993], [0.014, 0.012, 12.017], [-2.08, 4.252, 13.422], [2.198, 4.227, 13.495], [-6.306, 8.498, 13.5], [2.058, 8.564, 13.504], [6.359, 4.241, 13.57], [-2.105, 8.537, 13.668], [2.086, 6.402, 14.974], [-2.065, 2.187, 15.048], [-2.077, 6.295, 15.082], [2.657, 2.1, 15.068], [1.904, 10.677, 15.115], [-2.894, 10.676, 15.158], [-0.409, 11.538, 16.78], [0.344, 1.975, 16.921], [0.14, 5.38, 16.898], [4.224, 7.078, 16.939], [-4.319, 5.9, 16.932], [-0.664, 7.305, 19.302], [1.159, 10.538, 19.33], [4.619, 4.694, 19.373], [-5.596, 9.787, 19.324], [-2.109, 3.835, 19.444], [-2.226, 10.208, 20.191], [-0.453, 0.787, 20.229], [2.924, 7.626, 20.267], [1.288, 4.242, 20.239], [-3.897, 6.782, 20.224], [0.446, 8.755, 21.248], [-6.34, 7.999, 21.146], [5.578, 6.298, 21.248], [3.892, 2.879, 21.226], [-1.134, 5.545, 21.26], [-1.962, 7.973, 21.678], [-0.168, 11.237, 21.605], [3.262, 5.372, 21.607], [1.528, 1.944, 21.554], [-3.537, 4.526, 21.593], [0.85, 6.568, 22.7], [2.402, 10.005, 22.586], [5.871, 3.997, 22.614], [-4.347, 9.108, 22.61], [-0.94, 3.233, 22.62], [-0.904, 9.536, 23.508], [-7.699, 8.691, 23.467], [4.256, 7.033, 23.529], [2.501, 3.572, 23.406], [-2.584, 6.131, 23.483]]}}, {"contact_face": "(001)", "contact_strains_percent": [4.6, -2.2], "area_angstrom2": 108.3, "formula": "As30Bi49In66Ni24P30", "electron_barrier_eV": 0.01, "hole_barrier_eV": 0.75, "interface_energy_J_per_m2": 0.54, "k_mesh": [4, 2, 1], "largest_force_eV_per_angstrom": 0.087, "relaxation_settled": true, "thickest_mixed_layer_angstrom": 0.0, "contact_atoms": 73, "contact_atoms_over_3.6_angstrom_from_the_semiconductors": 54, "structure_from_the_learned_potential": {"lattice_angstrom": [[8.495, 0.0, 0.0], [0.0, 12.744, 0.0], [2.128, -6.573, 48.602]], "species": ["Bi", "Bi", "Bi", "Bi", "Ni", "Ni", "Ni", "Ni", "Ni", "Ni", "Ni", "Ni", "Bi", "Bi", "Bi", "Bi", "Bi", "Bi", "Bi", "Bi", "In", "In", "In", "In", "In", "In", "P", "P", "P", "P", "P", "P", "In", "In", "In", "In", "In", "In", "As", "As", "As", "As", "As", "As", "In", "In", "In", "In", "In", "In", "P", "P", "P", "P", "P", "P", "In", "In", "In", "In", "In", "In", "As", "As", "As", "As", "As", "As", "In", "In", "In", "In", "In", "In", "P", "P", "P", "P", "P", "P", "In", "In", "In", "In", "In", "In", "As", "As", "As", "As", "As", "As", "In", "In", "In", "In", "In", "In", "P", "P", "P", "P", "P", "P", "In", "In", "In", "In", "In", "In", "As", "As", "As", "As", "As", "As", "In", "In", "In", "In", "In", "In", "P", "P", "P", "P", "P", "P", "In", "In", "In", "In", "In", "In", "As", "As", "As", "As", "As", "As", "In", "In", "In", "In", "In", "In", "Bi", "Bi", "Bi", "Bi", "Bi", "Bi", "Bi", "Bi", "Bi", "Ni", "Ni", "Ni", "Ni", "Ni", "Ni", "Ni", "Ni", "Bi", "Bi", "Bi", "Bi", "Bi", "Bi", "Bi", "Bi", "Bi", "Bi", "Bi", "Bi", "Bi", "Bi", "Bi", "Bi", "Ni", "Ni", "Ni", "Ni", "Ni", "Ni", "Ni", "Ni", "Bi", "Bi", "Bi", "Bi", "Bi", "Bi", "Bi", "Bi", "Bi", "Bi", "Bi", "Bi"], "cartesian_positions_angstrom": [[4.24, 1.564, -19.704], [-0.007, 1.564, -19.704], [2.127, 7.81, -19.792], [6.374, 7.809, -19.793], [0.001, 6.081, -19.516], [4.248, 6.081, -19.516], [6.36, 12.522, -19.584], [2.113, 12.521, -19.584], [4.235, 12.243, -18.094], [-0.012, 12.243, -18.094], [2.124, 5.901, -17.817], [6.372, 5.902, -17.817], [6.359, 10.436, -17.759], [2.112, 10.436, -17.759], [4.253, 4.174, -17.602], [0.006, 4.174, -17.602], [-0.0, 7.448, -17.151], [4.247, 7.448, -17.151], [6.358, 0.711, -16.914], [2.11, 0.711, -16.913], [2.124, 5.692, -15.127], [6.371, 5.692, -15.127], [6.382, 11.184, -14.856], [2.135, 11.183, -14.856], [2.122, 2.845, -14.653], [6.369, 2.845, -14.653], [4.249, 6.303, -13.662], [0.001, 6.303, -13.662], [4.258, 10.666, -13.518], [8.505, 10.666, -13.518], [8.493, 2.11, -13.398], [4.246, 2.11, -13.398], [0.006, 8.428, -12.17], [4.253, 8.428, -12.17], [4.248, 4.309, -11.999], [0.001, 4.309, -11.999], [4.251, 12.739, -11.96], [8.498, 12.739, -11.96], [6.377, 8.487, -10.593], [2.13, 8.488, -10.592], [6.373, 4.28, -10.475], [2.125, 4.28, -10.475], [2.128, 12.738, -10.444], [6.375, 12.738, -10.444], [6.37, 10.578, -8.954], [6.37, 2.149, -8.933], [6.37, 6.408, -8.949], [2.123, 10.578, -8.954], [2.123, 2.149, -8.933], [2.123, 6.408, -8.949], [8.495, 10.62, -7.501], [8.495, 2.124, -7.501], [8.495, 6.372, -7.501], [4.247, 10.62, -7.501], [4.247, 2.124, -7.501], [4.247, 6.372, -7.501], [0.0, 0.0, -6.048], [0.0, 4.248, -6.048], [0.0, 8.496, -6.048], [4.247, 0.0, -6.048], [4.247, 4.248, -6.048], [4.247, 8.496, -6.048], [6.371, 12.744, -4.501], [6.371, 4.248, -4.501], [6.371, 8.496, -4.501], [2.124, 12.744, -4.501], [2.124, 4.248, -4.501], [2.124, 8.496, -4.501], [6.371, 10.62, -2.952], [6.371, 2.124, -2.952], [6.371, 6.372, -2.952], [2.124, 10.62, -2.952], [2.124, 2.124, -2.952], [2.124, 6.372, -2.952], [8.495, 10.62, -1.5], [8.495, 2.124, -1.5], [8.495, 6.372, -1.5], [4.247, 10.62, -1.5], [4.247, 2.124, -1.5], [4.247, 6.372, -1.5], [0.0, 0.0, -0.047], [0.0, 4.248, -0.047], [0.0, 8.496, -0.047], [4.247, 0.0, -0.047], [4.247, 4.248, -0.047], [4.247, 8.496, -0.047], [6.371, 12.744, 1.5], [6.371, 4.248, 1.5], [6.371, 8.496, 1.5], [2.124, 12.744, 1.5], [2.124, 4.248, 1.5], [2.124, 8.496, 1.5], [6.371, 10.62, 3.048], [6.371, 2.124, 3.048], [6.371, 6.372, 3.048], [2.124, 10.62, 3.048], [2.124, 2.124, 3.048], [2.124, 6.372, 3.048], [8.495, 10.62, 4.501], [8.495, 2.124, 4.501], [8.495, 6.372, 4.501], [4.247, 10.62, 4.501], [4.247, 2.124, 4.501], [4.247, 6.372, 4.501], [0.0, 0.0, 5.954], [0.0, 4.248, 5.954], [0.0, 8.496, 5.954], [4.247, 0.0, 5.954], [4.247, 4.248, 5.954], [4.247, 8.496, 5.954], [6.371, 12.744, 7.501], [6.371, 4.248, 7.501], [6.371, 8.496, 7.501], [2.124, 12.744, 7.501], [2.124, 4.248, 7.501], [2.124, 8.496, 7.501], [6.354, 10.617, 9.06], [6.367, 2.107, 9.034], [6.365, 6.393, 9.035], [2.132, 10.617, 9.06], [2.119, 2.107, 9.033], [2.12, 6.393, 9.034], [-0.004, 6.48, 10.475], [-0.003, 2.019, 10.481], [4.243, 6.439, 10.498], [8.49, 10.599, 10.506], [4.243, 2.054, 10.498], [4.243, 10.597, 10.563], [-0.0, 4.256, 11.697], [4.242, 4.249, 11.8], [-0.002, 8.558, 12.052], [4.244, 8.498, 12.074], [8.491, 12.654, 12.014], [4.241, 12.712, 12.03], [6.402, 4.282, 13.279], [2.088, 4.279, 13.288], [6.368, 8.535, 13.679], [2.12, 8.534, 13.68], [6.358, 12.682, 13.633], [2.126, 12.683, 13.637], [7.03, 6.27, 14.927], [1.451, 6.271, 14.928], [7.043, 2.222, 14.767], [1.418, 2.218, 14.769], [6.395, 10.648, 15.335], [2.088, 10.648, 15.336], [4.254, 4.421, 15.9], [4.24, 8.932, 17.234], [8.487, 8.946, 17.272], [4.242, 12.191, 17.596], [8.489, 12.199, 17.656], [6.466, 5.754, 17.957], [2.029, 5.752, 17.956], [2.082, 2.515, 17.73], [6.407, 2.511, 17.733], [6.358, 10.499, 17.927], [2.12, 10.499, 17.927], [4.243, 4.129, 18.497], [8.489, 4.08, 18.576], [4.242, 10.36, 19.574], [8.49, 10.357, 19.608], [2.126, 3.928, 20.12], [6.357, 3.928, 20.121], [4.245, 5.514, 20.905], [6.363, 11.8, 20.575], [8.493, 5.484, 20.962], [2.131, 11.801, 20.575], [2.138, 8.604, 19.876], [6.355, 8.605, 19.877], [4.241, 2.13, 20.257], [-0.005, 2.1, 20.321], [4.249, 9.928, 22.597], [6.357, 3.49, 22.856], [8.497, 9.93, 22.58], [2.136, 3.489, 22.857], [4.25, 0.388, 23.431], [6.366, 6.825, 23.436], [8.497, 0.384, 23.442], [2.124, 6.825, 23.437], [4.242, 5.058, 23.656], [6.372, 11.381, 23.5], [8.49, 5.051, 23.668], [2.122, 11.381, 23.501], [4.249, 11.194, 25.27], [6.366, 4.943, 25.346], [8.496, 11.193, 25.279], [2.12, 4.943, 25.346], [4.244, 3.137, 25.53], [6.374, 9.479, 25.422], [8.492, 3.133, 25.526], [2.126, 9.479, 25.422], [4.245, 6.449, 26.228], [6.374, -0.06, 26.178], [8.493, 6.45, 26.228], [2.131, -0.06, 26.178], [4.255, 10.736, 28.205], [6.37, 4.409, 28.063], [8.503, 10.736, 28.205], [2.12, 4.409, 28.063]]}, "structure_relaxed_in_r2scan": {"lattice_angstrom": [[8.495, 0.0, 0.0], [0.0, 12.744, 0.0], [2.128, -6.401, 48.575]], "species": ["Bi", "Bi", "Bi", "Bi", "Ni", "Ni", "Ni", "Ni", "Ni", "Ni", "Ni", "Ni", "Bi", "Bi", "Bi", "Bi", "Bi", "Bi", "Bi", "Bi", "In", "In", "In", "In", "In", "In", "P", "P", "P", "P", "P", "P", "In", "In", "In", "In", "In", "In", "As", "As", "As", "As", "As", "As", "In", "In", "In", "In", "In", "In", "P", "P", "P", "P", "P", "P", "In", "In", "In", "In", "In", "In", "As", "As", "As", "As", "As", "As", "In", "In", "In", "In", "In", "In", "P", "P", "P", "P", "P", "P", "In", "In", "In", "In", "In", "In", "As", "As", "As", "As", "As", "As", "In", "In", "In", "In", "In", "In", "P", "P", "P", "P", "P", "P", "In", "In", "In", "In", "In", "In", "As", "As", "As", "As", "As", "As", "In", "In", "In", "In", "In", "In", "P", "P", "P", "P", "P", "P", "In", "In", "In", "In", "In", "In", "As", "As", "As", "As", "As", "As", "In", "In", "In", "In", "In", "In", "Bi", "Bi", "Bi", "Bi", "Bi", "Bi", "Bi", "Bi", "Bi", "Ni", "Ni", "Ni", "Ni", "Ni", "Ni", "Ni", "Ni", "Bi", "Bi", "Bi", "Bi", "Bi", "Bi", "Bi", "Bi", "Bi", "Bi", "Bi", "Bi", "Bi", "Bi", "Bi", "Bi", "Ni", "Ni", "Ni", "Ni", "Ni", "Ni", "Ni", "Ni", "Bi", "Bi", "Bi", "Bi", "Bi", "Bi", "Bi", "Bi", "Bi", "Bi", "Bi", "Bi"], "cartesian_positions_angstrom": [[4.243, 1.54, -19.741], [-0.003, 1.54, -19.741], [2.123, 7.808, -19.82], [6.37, 7.804, -19.818], [0.0, 6.105, -19.488], [4.247, 6.106, -19.488], [6.367, 12.515, -19.451], [2.12, 12.513, -19.448], [4.244, 12.262, -18.023], [-0.005, 12.261, -18.023], [2.124, 5.888, -17.83], [6.372, 5.887, -17.828], [6.364, 10.361, -17.789], [2.116, 10.365, -17.78], [4.246, 4.139, -17.636], [0.0, 4.139, -17.636], [-0.002, 7.45, -17.163], [4.251, 7.45, -17.163], [6.366, 0.746, -16.881], [2.119, 0.746, -16.883], [2.124, 5.708, -15.145], [6.372, 5.711, -15.141], [6.377, 11.182, -14.914], [2.129, 11.184, -14.908], [2.124, 2.879, -14.682], [6.371, 2.883, -14.68], [4.247, 6.315, -13.652], [0.002, 6.315, -13.652], [4.254, 10.664, -13.541], [8.498, 10.664, -13.541], [8.495, 2.116, -13.427], [4.248, 2.116, -13.427], [0.003, 8.433, -12.178], [4.249, 8.433, -12.178], [4.247, 4.301, -12.022], [0.001, 4.301, -12.022], [4.251, 12.736, -11.997], [8.496, 12.736, -11.997], [6.373, 8.49, -10.587], [2.126, 8.491, -10.586], [6.371, 4.274, -10.476], [2.124, 4.274, -10.476], [2.126, 12.739, -10.463], [6.373, 12.739, -10.462], [6.371, 10.583, -8.967], [6.371, 2.14, -8.948], [6.371, 6.406, -8.961], [2.124, 10.584, -8.967], [2.124, 2.14, -8.948], [2.124, 6.406, -8.961], [8.495, 10.62, -7.501], [8.495, 2.124, -7.501], [8.495, 6.372, -7.501], [4.247, 10.62, -7.501], [4.247, 2.124, -7.501], [4.247, 6.372, -7.501], [0.0, 0.0, -6.048], [0.0, 4.248, -6.048], [0.0, 8.496, -6.048], [4.247, 0.0, -6.048], [4.247, 4.248, -6.048], [4.247, 8.496, -6.048], [6.371, 12.744, -4.501], [6.371, 4.248, -4.501], [6.371, 8.496, -4.501], [2.124, 12.744, -4.501], [2.124, 4.248, -4.501], [2.124, 8.496, -4.501], [6.371, 10.62, -2.952], [6.371, 2.124, -2.952], [6.371, 6.372, -2.952], [2.124, 10.62, -2.952], [2.124, 2.124, -2.952], [2.124, 6.372, -2.952], [8.495, 10.62, -1.5], [8.495, 2.124, -1.5], [8.495, 6.372, -1.5], [4.247, 10.62, -1.5], [4.247, 2.124, -1.5], [4.247, 6.372, -1.5], [0.0, 0.0, -0.047], [0.0, 4.248, -0.047], [0.0, 8.496, -0.047], [4.247, 0.0, -0.047], [4.247, 4.248, -0.047], [4.247, 8.496, -0.047], [6.371, 12.744, 1.5], [6.371, 4.248, 1.5], [6.371, 8.496, 1.5], [2.124, 12.744, 1.5], [2.124, 4.248, 1.5], [2.124, 8.496, 1.5], [6.371, 10.62, 3.048], [6.371, 2.124, 3.048], [6.371, 6.372, 3.048], [2.124, 10.62, 3.048], [2.124, 2.124, 3.048], [2.124, 6.372, 3.048], [8.495, 10.62, 4.501], [8.495, 2.124, 4.501], [8.495, 6.372, 4.501], [4.247, 10.62, 4.501], [4.247, 2.124, 4.501], [4.247, 6.372, 4.501], [0.0, 0.0, 5.954], [0.0, 4.248, 5.954], [0.0, 8.496, 5.954], [4.247, 0.0, 5.954], [4.247, 4.248, 5.954], [4.247, 8.496, 5.954], [6.371, 12.744, 7.501], [6.371, 4.248, 7.501], [6.371, 8.496, 7.501], [2.124, 12.744, 7.501], [2.124, 4.248, 7.501], [2.124, 8.496, 7.501], [6.352, 10.617, 9.07], [6.371, 2.105, 9.048], [6.367, 6.394, 9.044], [2.138, 10.617, 9.07], [2.119, 2.105, 9.047], [2.124, 6.394, 9.044], [-0.002, 6.498, 10.469], [-0.002, 2.028, 10.49], [4.245, 6.438, 10.491], [8.493, 10.605, 10.507], [4.245, 2.062, 10.498], [4.245, 10.601, 10.559], [-0.001, 4.277, 11.704], [4.243, 4.253, 11.817], [-0.001, 8.568, 12.078], [4.245, 8.495, 12.079], [8.492, 12.654, 12.04], [4.244, 12.718, 12.041], [6.403, 4.311, 13.274], [2.087, 4.308, 13.279], [6.358, 8.547, 13.685], [2.133, 8.546, 13.686], [6.356, 12.696, 13.639], [2.132, 12.698, 13.641], [7.053, 6.279, 14.947], [1.434, 6.28, 14.949], [7.051, 2.25, 14.775], [1.426, 2.249, 14.777], [6.38, 10.662, 15.372], [2.108, 10.662, 15.372], [4.244, 4.267, 15.932], [4.244, 8.865, 17.287], [8.492, 8.901, 17.279], [4.244, 12.139, 17.625], [8.491, 12.17, 17.701], [6.455, 5.732, 17.93], [2.038, 5.733, 17.93], [2.094, 2.441, 17.73], [6.396, 2.442, 17.73], [6.366, 10.464, 17.962], [2.123, 10.464, 17.962], [4.247, 4.102, 18.522], [8.493, 4.043, 18.591], [4.245, 10.298, 19.578], [8.492, 10.298, 19.596], [2.127, 3.876, 20.107], [6.365, 3.876, 20.109], [4.245, 5.443, 20.912], [6.366, 11.759, 20.603], [8.492, 5.41, 20.95], [2.124, 11.759, 20.603], [2.128, 8.556, 19.934], [6.362, 8.556, 19.934], [4.245, 2.073, 20.249], [-0.002, 2.049, 20.35], [4.247, 9.918, 22.6], [6.351, 3.502, 22.847], [8.495, 9.931, 22.575], [2.14, 3.502, 22.847], [4.248, 0.437, 23.419], [6.367, 6.87, 23.469], [8.495, 0.436, 23.436], [2.126, 6.87, 23.469], [4.246, 5.112, 23.675], [6.375, 11.434, 23.519], [8.493, 5.085, 23.671], [2.122, 11.434, 23.519], [4.249, 11.179, 25.177], [6.373, 4.88, 25.298], [8.496, 11.172, 25.194], [2.119, 4.88, 25.297], [4.246, 3.102, 25.498], [6.374, 9.476, 25.462], [8.494, 3.097, 25.507], [2.122, 9.476, 25.462], [4.246, 6.42, 26.199], [6.373, -0.068, 26.191], [8.494, 6.414, 26.202], [2.124, -0.067, 26.191], [4.251, 10.859, 28.238], [6.366, 4.582, 28.091], [8.498, 10.856, 28.232], [2.128, 4.582, 28.091]]}}], "notes_on_the_results": {"notes": ["at electron barriers under 0.10 eV the Fermi level is inside r²SCAN's own conduction band, whose electrons may hold the barrier up", "the search could add or remove atoms at the chemical potentials given, as if from a reservoir, and the interface energy includes what that gained; had the two crystals been their only source, with pure elements left over or the alloy's proportions shifted, the same cells would give 0.62 J/m², or less if those elements reacted in turn", "along (001) this ordered alloy is a stack of pure planes, and the search tried only three of each face's four endings, so which parent compound's layer meets the contact, and a surplus of up to a plane, may come from that limit or from only a slight preference"]}, "run_times": ["structure search with the learned potential PET-MAD, 4 runs (150 to 199 atoms): 419 to 1,000 s each on 16 vCPUs (AMD EPYC, Intel Xeon).", "r²SCAN relaxation in our DFT code, 2 runs (175 to 199 atoms): 159 to 356 s each on 60 vCPUs (AMD EPYC).", "r²SCAN single point in our DFT code (175 atoms): 493 s on 60 vCPUs (AMD EPYC).", "r²SCAN single point in our DFT code (199 atoms): 328 s on 60 vCPUs (Intel Xeon)."]}